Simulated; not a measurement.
{"material": "ZrO2 with Ge on 6.25% of the cation sites and uncompensated vacancies on 1.56% of the O sites, stress-free", "wanted": "its permittivity, stiffness and piezoelectric constants", "series": ["ZrO2 with 2 Ge on cation sites and n uncompensated anion vacancies, in a cell of 32 formula units, stress-free: the number n changes", "Fluorite oxides with 2 Ge on cation sites and 1 uncompensated anion vacancy, in a cell of 32 formula units, stress-free: the host changes", "ZrO2 with 2 X on cation sites and 1 uncompensated anion vacancy, in a cell of 32 formula units, stress-free: the element X changes", "ZrO2 with n Ge on cation sites and 1 uncompensated anion vacancy, in a cell of 32 formula units, stress-free: the number n changes"], "method": "Plane-wave PAW DFT in our DFT code, at 0 K, in a neutral periodic cell of 32 formula units, Zr30Ge2O63, with a smooth cutoff centred at 570 eV (510 in HSE06). Structures were searched with the learned potential PET-MAD, and relaxed on the forces of r²SCAN+rVV10. The cations are in one fixed quasi-random arrangement. Vacancies and guest anions are on the lowest sites that a search of each stress-free phase found. The search for the tetragonal phase leans against forms in which Hf and Zr lose their eighth bond, so such a form can lie lower. The cell's edges are relaxed and its angles held, but for the monoclinic one. Values in r²SCAN, PBEsol, LDA and HSE06 are each relaxed again in that functional, on its own lattice. Gaps are between the last filled and the first empty level on four k-points that include Γ, after a search for lower electronic states. Optical permittivities and Born charges are by perturbation theory, on k-points that our DFT code refines. The ions' harmonic response, the stiffness and the Berry phases are by finite differences on the k-point (¼, ¼, ¼), and in HSE06 on those four points.", "definitions": "Permittivities are relative and at fixed strain, stiffnesses are at fixed field, and piezoelectric constants are the proper ones. All are those of one domain, with no part from moving walls, hopping defects or a change of phase. Axes 1, 2 and 3 are x, y and z, which lie along or near each cell's a, b and c. In the polar phase a is the long axis, and c points along the polarisation as counted from the fluorite structure. The tetragonal phase has a cell like the fluorite's, and its fourfold axis is that of its largest shift, which is usually a. d33f is along c, with the plane across it clamped. A mean is a third of the trace. The effective polar frequency is that at which one vibration with all the Born charges' strength would give the ions' part of the permittivity. The shifts are means along axis 3, for a field or a strain along it, and linearity is tested only there. Coordinations are Hoppe's effective ones.", "known_errors": ["Mean errors of r²SCAN+rVV10 against measurements at room temperature, with marks that were set beforehand: monoclinic and polar fluorites' static permittivity, 17% on 4 values (mark 25%); bulk yttria-stabilised zirconia's static permittivity, 21% on 4 values (mark 20%) and 44% on 1 change with doping, which misses; doped tetragonal and cubic films' static permittivity, 41% on 6 values (mark 25%), which misses; yttria-stabilised zirconia's optical permittivity, 9% on 1 value (mark 10%).", "For HfO2 and its alloys alone, the sizes were off by these amounts: static permittivity −31 to +145% (8 values).", "For ZrO2 and its alloys alone, the sizes were off by these amounts: static permittivity −11 to +27% (6 values); optical permittivity +9% (1 value).", "Laboratories differ by up to about half on these permittivities. Stiffnesses, piezoelectric constants, strained films and uncompensated vacancies weren't checked against measurements.", "Against denser k-meshes, in one or two doped cells, the semilocal permittivities, stiffnesses and e33 moved by 0.2% at most, and the shears' e by under 2%, but the one k-point splits tetragonal HfO2's two equal principal values by up to 6%.", "In 16 polar cells VASP, along our DFT code's patterns of shifts, differed on average by 2.9% in the ions' part of ε33, 3.7% in e33 and 0.6% in C33.", "In 3 doped hafnias, the standard deviation between two or three quasi-random arrangements was 0 to 2% in the monoclinic phase's mean static permittivity, 1 to 5% in the polar one's, 18 to 39% in the tetragonal one's and 7 to 43% in e33.", "In 5 doped zirconias, the standard deviation between two or three quasi-random arrangements was 0 to 1% in the monoclinic phase's mean static permittivity, 1 to 10% in the polar one's, 2 to 7% in the tetragonal one's and 3 to 32% in e33."], "phases": {"polar orthorhombic (Pca2₁)": {"mean_static_permittivity": {"r²SCAN+rVV10": 26.4, "r²SCAN": 26.7, "PBEsol": 29.2, "LDA": 27.8, "HSE06": 25.6}, "static_permittivity_11_22_33": {"r²SCAN+rVV10": [23.1, 27.1, 28.9], "r²SCAN": [22.5, 28.0, 29.6], "PBEsol": [27.4, 29.7, 30.6], "LDA": [26.5, 27.8, 29.0], "HSE06": [21.6, 26.9, 28.4]}, "mean_optical_permittivity": {"r²SCAN+rVV10": 5.07, "r²SCAN": 5.03, "PBEsol": 5.54, "LDA": 5.53, "HSE06": 4.68}, "e33_C_per_m2": {"r²SCAN+rVV10": -1.82, "r²SCAN": -1.58, "PBEsol": -1.8, "LDA": -1.89, "HSE06": -1.46}, "e31_C_per_m2": {"r²SCAN+rVV10": -1.74, "r²SCAN": -1.9, "PBEsol": -1.61, "LDA": -1.16, "HSE06": -1.94}, "e32_C_per_m2": {"r²SCAN+rVV10": -1.94, "r²SCAN": -1.84, "PBEsol": -1.82, "LDA": -1.74, "HSE06": -1.71}, "e15_C_per_m2": {"r²SCAN+rVV10": -0.52, "r²SCAN": -0.48, "PBEsol": -0.65, "LDA": -0.52, "HSE06": -0.48}, "e24_C_per_m2": {"r²SCAN+rVV10": 0.83, "r²SCAN": 0.81, "PBEsol": 0.91, "LDA": 0.95, "HSE06": 0.72}, "d33_pm_per_V": {"r²SCAN+rVV10": -3.2, "r²SCAN": -2.4, "PBEsol": -3.4, "LDA": -3.9, "HSE06": -2.0}, "d31_pm_per_V": {"r²SCAN+rVV10": -3.1, "r²SCAN": -4.4, "PBEsol": -2.7, "LDA": -0.7, "HSE06": -5.0}, "d32_pm_per_V": {"r²SCAN+rVV10": -3.3, "r²SCAN": -2.9, "PBEsol": -3.1, "LDA": -3.1, "HSE06": -2.4}, "d15_pm_per_V": {"r²SCAN+rVV10": -7.4, "r²SCAN": -7.4, "PBEsol": -9.9, "LDA": -7.0, "HSE06": -7.7}, "d24_pm_per_V": {"r²SCAN+rVV10": 10.9, "r²SCAN": 10.8, "PBEsol": 12.8, "LDA": 12.8, "HSE06": 9.2}, "d33f_pm_per_V": {"r²SCAN+rVV10": -5.17, "r²SCAN": -4.46, "PBEsol": -5.27, "LDA": -5.25, "HSE06": -3.97}, "C11_C22_C33_GPa": {"r²SCAN+rVV10": [330, 357, 349], "r²SCAN": [309, 358, 352], "PBEsol": [323, 346, 340], "LDA": [360, 363, 358], "HSE06": [305, 373, 366]}, "C23_C13_C12_GPa": {"r²SCAN+rVV10": [117, 95, 126], "r²SCAN": [119, 89, 118], "PBEsol": [117, 99, 126], "LDA": [126, 117, 144], "HSE06": [123, 86, 117]}, "C44_C55_C66_GPa": {"r²SCAN+rVV10": [78, 71, 106], "r²SCAN": [76, 65, 100], "PBEsol": [72, 68, 101], "LDA": [76, 77, 110], "HSE06": [79, 63, 100]}, "Hill_bulk_and_shear_moduli_GPa": {"r²SCAN+rVV10": [190, 95], "r²SCAN": [185, 92], "PBEsol": [188, 90], "LDA": [206, 97], "HSE06": [187, 93]}, "gap_eV": {"r²SCAN+rVV10": 2.93, "r²SCAN": 2.99, "PBEsol": 2.49, "LDA": 2.42, "HSE06": 3.76}, "lattice_constants_A": {"r²SCAN+rVV10": [5.286, 5.048, 5.087], "r²SCAN": [5.304, 5.06, 5.102], "PBEsol": [5.271, 5.039, 5.075], "LDA": [5.223, 5.004, 5.035], "HSE06": [5.288, 5.045, 5.088]}, "what_explains_them_in_r²SCAN+rVV10": {"volume_per_cation_site_A3": 33.94, "density_g_per_cm3": 5.948, "by_element": {"Ge": {"coordination": 4.1, "bond_A": 1.948, "bader_charge_e": 1.92, "mean_born_charge_e": 3.63, "shift_against_O_pm_per_MV_per_cm": 0.85, "shift_against_O_pm_per_percent_of_strain": -3.04}, "Zr": {"coordination": 6.5, "bond_A": 2.137, "bader_charge_e": 2.69, "mean_born_charge_e": 5.37, "shift_against_O_pm_per_MV_per_cm": 1.02, "shift_against_O_pm_per_percent_of_strain": -1.2}, "O": {"coordination": 3.2, "bond_A": 2.123, "bader_charge_e": -1.34, "mean_born_charge_e": -2.67}}, "largest_shear_stress_that_the_held_shape_leaves_GPa": 1.2, "anions'_mean_polar_shift_A": 0.243, "vacancies'_and_guest_anions'_sites": [{"what": "anion vacancy", "bonded_sites": ["Ge", "Zr", "Zr"], "nearest_dopant_A": 2.0}], "effective_polar_frequency_per_cm": 294, "ions'_part_of_the_permittivity_33": {"linear": 23.9, "between fields of ±1 MV/cm": 24.0}, "with_the_ions_clamped": {"e33_C_per_m2": 0.63, "C33_GPa": 418}, "ions'_part_of_e33_C_per_m2": {"linear": -2.44, "between strains of ±0.5%": -2.45}}}, "tetragonal (P4₂/nmc)": {"mean_static_permittivity": {"r²SCAN+rVV10": 39.4, "r²SCAN": 41.9, "PBEsol": 42.4, "LDA": 36.3, "HSE06": 40.1}, "static_permittivity's_principal_values": {"r²SCAN+rVV10": [20.0, 48.7, 49.4], "r²SCAN": [19.8, 49.6, 56.3], "PBEsol": [21.6, 52.0, 53.6], "LDA": [22.5, 42.5, 43.7], "HSE06": [20.0, 44.8, 55.4]}, "mean_optical_permittivity": {"r²SCAN+rVV10": 5.12, "r²SCAN": 5.08, "PBEsol": 5.6, "LDA": 5.61, "HSE06": 4.74}, "Hill_bulk_and_shear_moduli_GPa": {"r²SCAN+rVV10": [184, 53]}, "gap_eV": {"r²SCAN+rVV10": 3.16, "r²SCAN": 3.16, "PBEsol": 2.81, "LDA": 2.73, "HSE06": 3.94}, "lattice_constants_A": {"r²SCAN+rVV10": [5.2, 5.076, 5.078], "r²SCAN": [5.226, 5.088, 5.089], "PBEsol": [5.176, 5.065, 5.068], "LDA": [5.105, 5.026, 5.035], "HSE06": [5.205, 5.073, 5.074]}, "share_of_Hf_and_Zr_with_eight_bonds_of_those_that_vacancies_allow": {"r²SCAN+rVV10": 0.95, "r²SCAN": 0.8, "PBEsol": 0.95, "LDA": 1.0, "HSE06": 0.8}, "what_explains_them_in_r²SCAN+rVV10": {"volume_per_cation_site_A3": 33.52, "density_g_per_cm3": 6.023, "by_element": {"Ge": {"coordination": 3.5, "bond_A": 1.872, "bader_charge_e": 1.92, "mean_born_charge_e": 3.41, "shift_against_O_pm_per_MV_per_cm": 0.72}, "Zr": {"coordination": 6.5, "bond_A": 2.143, "bader_charge_e": 2.69, "mean_born_charge_e": 5.43, "shift_against_O_pm_per_MV_per_cm": 1.87}, "O": {"coordination": 3.1, "bond_A": 2.119, "bader_charge_e": -1.34, "mean_born_charge_e": -2.7}}, "largest_shear_stress_that_the_held_shape_leaves_GPa": 0.5, "anions'_mean_tetragonal_shift_along_a_b_c_A": [0.28, 0.01, 0.08], "vacancies'_and_guest_anions'_sites": [{"what": "anion vacancy", "bonded_sites": ["Ge", "Zr", "Zr", "Zr"], "nearest_dopant_A": 2.1}], "effective_polar_frequency_per_cm": 233, "ions'_part_of_the_permittivity_33": {"linear": 44.1, "between fields of ±1 MV/cm": 44.3}}}, "monoclinic (P2₁/c)": {"mean_static_permittivity": {"r²SCAN+rVV10": 19.5, "r²SCAN": 19.8, "PBEsol": 20.5, "LDA": 19.4, "HSE06": 19.0}, "static_permittivity's_principal_values": {"r²SCAN+rVV10": [16.5, 20.0, 21.9], "r²SCAN": [17.0, 20.4, 22.1], "PBEsol": [17.4, 21.0, 23.0], "LDA": [16.4, 19.9, 21.9], "HSE06": [16.7, 19.5, 21.0]}, "mean_optical_permittivity": {"r²SCAN+rVV10": 4.9, "r²SCAN": 4.87, "PBEsol": 5.34, "LDA": 5.34, "HSE06": 4.53}, "Hill_bulk_and_shear_moduli_GPa": {"r²SCAN+rVV10": [173, 84]}, "gap_eV": {"r²SCAN+rVV10": 2.79, "r²SCAN": 2.84, "PBEsol": 2.37, "LDA": 2.31, "HSE06": 3.64}, "lattice_constants_A": {"r²SCAN+rVV10": [5.317, 5.123, 5.205], "r²SCAN": [5.347, 5.144, 5.205], "PBEsol": [5.308, 5.118, 5.195], "LDA": [5.254, 5.076, 5.163], "HSE06": [5.336, 5.138, 5.185]}, "what_explains_them_in_r²SCAN+rVV10": {"angles_deg": [90.0, 90.0, 98.8], "volume_per_cation_site_A3": 35.02, "density_g_per_cm3": 5.764, "by_element": {"Ge": {"coordination": 4.3, "bond_A": 1.942, "bader_charge_e": 1.95, "mean_born_charge_e": 3.62, "shift_against_O_pm_per_MV_per_cm": 0.58}, "Zr": {"coordination": 6.6, "bond_A": 2.134, "bader_charge_e": 2.68, "mean_born_charge_e": 5.29, "shift_against_O_pm_per_MV_per_cm": 0.56}, "O": {"coordination": 3.3, "bond_A": 2.123, "bader_charge_e": -1.34, "mean_born_charge_e": -2.63}}, "largest_shear_stress_that_the_held_shape_leaves_GPa": 0.6, "vacancies'_and_guest_anions'_sites": [{"what": "anion vacancy", "bonded_sites": ["Ge", "Zr", "Zr"], "nearest_dopant_A": 2.1}], "effective_polar_frequency_per_cm": 349, "ions'_part_of_the_permittivity_33": {"linear": 15.1, "between fields of ±1 MV/cm": 15.1}}}}, "changes": {"from": "ZrO2 with Ge on 6.25% of the cation sites, stress-free", "the polar phase's mean static permittivity": {"r²SCAN+rVV10": -0.6, "r²SCAN": -1.4, "PBEsol": 1.2, "LDA": 1.9, "HSE06": -1.5, "methods_agree_on_the_sign": "no"}, "the polar phase's e33, in C/m²": {"r²SCAN+rVV10": 0.07, "r²SCAN": 0.17, "PBEsol": -0.04, "LDA": 0.05, "HSE06": 0.26, "methods_agree_on_the_sign": "no"}, "the polar phase's d33 with its plane clamped, in pm/V": {"r²SCAN+rVV10": -0.21, "r²SCAN": 0.13, "PBEsol": -0.49, "LDA": -0.16, "HSE06": 0.43, "methods_agree_on_the_sign": "no"}, "the tetragonal phase's mean static permittivity": {"r²SCAN+rVV10": 0.1, "r²SCAN": -2.6, "PBEsol": 1.0, "LDA": 2.8, "HSE06": -3.2, "methods_agree_on_the_sign": "no"}, "the monoclinic phase's mean static permittivity": {"r²SCAN+rVV10": -0.2, "r²SCAN": -0.5, "PBEsol": 0.0, "LDA": 0.0, "HSE06": -0.2, "methods_agree_on_the_sign": "too close to tell"}}, "r²SCAN+rVV10_structure_of_the_polar_phase": {"cell_A": [[10.573, 0.0, 0.0], [0.0, 10.095, 0.0], [0.0, 0.0, 10.174]], "fractional_positions": {"Ge": "0.9770 0.0074 0.9913; 0.7607 0.5091 0.7170", "Zr": "0.9850 0.9910 0.5021; 0.0117 0.7576 0.7581; 0.0212 0.7570 0.2459; 0.9831 0.4866 0.9982; 0.9882 0.4927 0.5018; 0.0113 0.2598 0.7560; 0.0162 0.2550 0.2527; 0.7618 0.9844 0.7485; 0.7703 0.9995 0.2452; 0.7445 0.7590 0.0096; 0.7341 0.7634 0.4920; 0.7707 0.4886 0.2569; 0.7350 0.2597 0.9988; 0.7356 0.2600 0.5076; 0.4918 0.9895 0.9959; 0.4843 0.9932 0.4988; 0.4982 0.7568 0.7392; 0.5175 0.7536 0.2483; 0.4881 0.4854 0.0050; 0.4843 0.4892 0.5036; 0.5130 0.2569 0.7528; 0.5197 0.2578 0.2542; 0.2595 0.9942 0.7539; 0.2699 0.9908 0.2506; 0.2380 0.7547 0.0045; 0.2305 0.7584 0.5030; 0.2637 0.4916 0.7540; 0.2654 0.4882 0.2511; 0.2369 0.2513 0.0010; 0.2333 0.2574 0.5030", "O": "0.8485 0.8367 0.8600; 0.8832 0.8522 0.6169; 0.8636 0.8560 0.3622; 0.9094 0.8715 0.1060; 0.9422 0.5886 0.8259; 0.8148 0.5903 0.5558; 0.9370 0.5891 0.3225; 0.8240 0.5942 0.0792; 0.8777 0.3347 0.8864; 0.8782 0.3689 0.6362; 0.8694 0.3523 0.3824; 0.8855 0.3559 0.1324; 0.9341 0.0766 0.8278; 0.8191 0.0935 0.5812; 0.9341 0.0908 0.3258; 0.8262 0.0900 0.0652; 0.6097 0.8596 0.8726; 0.6302 0.8928 0.6230; 0.6135 0.8935 0.3721; 0.6487 0.8889 0.1241; 0.5708 0.6579 0.5732; 0.6844 0.6589 0.3173; 0.5763 0.6537 0.0655; 0.6033 0.3709 0.8877; 0.6319 0.3932 0.6288; 0.6185 0.3934 0.3798; 0.6382 0.3922 0.1306; 0.6753 0.1400 0.8318; 0.5681 0.1583 0.5733; 0.6876 0.1586 0.3281; 0.5754 0.1470 0.0857; 0.3570 0.8581 0.8727; 0.3792 0.8595 0.6227; 0.3650 0.8535 0.3740; 0.4008 0.8564 0.1204; 0.4427 0.5876 0.8238; 0.3226 0.5960 0.5795; 0.4350 0.5879 0.3224; 0.3224 0.5882 0.0762; 0.3606 0.3560 0.8772; 0.3821 0.3564 0.6281; 0.3655 0.3563 0.3786; 0.3880 0.3501 0.1278; 0.4309 0.0886 0.8236; 0.3159 0.0914 0.5753; 0.4349 0.0926 0.3261; 0.3235 0.0865 0.0709; 0.0965 0.8974 0.9002; 0.1314 0.8943 0.6345; 0.1136 0.8906 0.3822; 0.1587 0.8702 0.1434; 0.1872 0.6654 0.8214; 0.0675 0.6583 0.5771; 0.1832 0.6518 0.3308; 0.0754 0.6461 0.0772; 0.1182 0.3938 0.8760; 0.1335 0.3931 0.6278; 0.1159 0.3903 0.3761; 0.1374 0.3786 0.1259; 0.1797 0.1599 0.8225; 0.0637 0.1600 0.5735; 0.1839 0.1557 0.3240; 0.0691 0.1351 0.0712"}}, "run_times": ["one phase's search with PET-MAD, and its r²SCAN+rVV10 relaxations in our DFT code, 3 runs (96 atoms): 198 to 278 s each on 4 vCPUs (AMD EPYC).", "one phase's search with PET-MAD, and its r²SCAN+rVV10 relaxations in our DFT code, 3 runs (96 atoms): 180 to 266 s each on 8 vCPUs (AMD EPYC).", "r²SCAN+rVV10 single points in our DFT code with a vacancy on each distinct site, and relaxations with steps from PET-MAD, 3 runs (95 atoms): 1,065 to 1,592 s each on 8 vCPUs (AMD EPYC).", "r²SCAN+rVV10 relaxations and responses to fields and strains, for 3 phases, in our DFT code (95 atoms): 3,313 s on 16 vCPUs (AMD EPYC).", "the phases relaxed again in r²SCAN, in our DFT code, with steps from PET-MAD (95 atoms): 203 s on 8 vCPUs (AMD EPYC).", "r²SCAN relaxations and responses to fields and strains, for 3 phases, in our DFT code (95 atoms): 1,777 s on 16 vCPUs (AMD EPYC).", "the phases relaxed again in PBEsol, in our DFT code, with steps from PET-MAD (95 atoms): 190 s on 8 vCPUs (AMD EPYC).", "PBEsol relaxations and responses to fields and strains, for 3 phases, in our DFT code (95 atoms): 1,249 s on 16 vCPUs (AMD EPYC).", "the phases relaxed again in LDA, in our DFT code, with steps from PET-MAD (95 atoms): 165 s on 8 vCPUs (AMD EPYC).", "LDA relaxations and responses to fields and strains, for 3 phases, in our DFT code (95 atoms): 981 s on 16 vCPUs (AMD EPYC).", "HSE06 relaxations and responses to fields and strains, for 3 phases, in our DFT code (95 atoms): 376 s on one H200."]}